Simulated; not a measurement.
{"formula": "HfSn2F8", "space_group": "C2/m", "property": "Seebeck coefficient against doping and temperature", "of": {"carriers": "electrons"}, "method": {"name": "Boltzmann equation at a constant relaxation time, on HSE06's bands with spin–orbit coupling, as our own script fitted them to its levels and r²SCAN's", "program": "The DFT code and BoltzTraP2 26.3.1", "known_error": "In our only tests with gaps over 1 eV in r²SCAN, on three oxides and TiCoSb, whose gaps reach 2.2 eV, it fell short of all 14 measured coefficients, typically by a third."}, "notes": ["BoltzTraP2 interpolated the bands from 469 k-points that symmetry leaves distinct, and misses further points near the edges by about 1 meV.", "Each mass is that of one parabolic band with as many electrons and the same conductivity or Seebeck coefficient.", "The values without an axis are for grains of all orientations side by side. In so low a symmetry the axes are the conductivity's principal ones, which are found anew at each doping and temperature.", "While one sign of carrier conducts, the coefficient depends on how the relaxation time changes with energy, and not on its length. The second set of values has scattering in proportion to the density of states, which in doped crystals missed measurements by more, nearly always falling short, and sometimes had the wrong sign.", "The highest power factor is sought among the dopings of 10¹⁷ to 10²¹ per cm³ that give the coefficient the carriers' own sign, and leave the Fermi level within 0.5 eV of the gap.", "Doping only moves the Fermi level in the static crystal's bands, which is crude at 10²¹ per cm³. Phonon drag and polarons are left out, and whether the crystal can be so doped or so heated isn't calculated.", "The remaining notes are on the crystal's structure and ground state.", "The gap of a halide in r²SCAN+rVV10 is typically 25 to 35% too narrow, by our tests."], "structure": {"cell": {"a": 9.391, "b": 7.44, "c": 5.437, "beta": 105.53}, "sites": [["Hf", "2a", 0, 0, 0], ["Sn", "4i", 0.3624, 0, 0.6987], ["F", "4i", 0.1253, 0, 0.7538], ["F", "4i", 0.3922, 0, 0.0929], ["F", "8j", 0.126, 0.1922, 0.2092]], "relaxed_in": "r²SCAN+rVV10", "starting_structure": "a calculated one from the Alexandria database"}, "values": {"net_doping_per_cm3": [1e+18, 1e+19, 1e+20, 1e+21], "seebeck_coefficient_microvolt_per_K": {"300 K": [-648, -450, -254, -77], "600 K": [-713, -515, -317, -122], "900 K": [-745, -547, -348, -150]}, "seebeck_coefficient_with_scattering_by_density_of_states_microvolt_per_K": {"300 K": [-609, -411, -221, -73], "600 K": [-697, -499, -303, -122], "900 K": [-737, -538, -341, -147]}, "seebeck_coefficient_by_axis_microvolt_per_K": {"best conducting": {"300 K": [-648, -450, -254, -77], "600 K": [-713, -514, -316, -122], "900 K": [-743, -545, -346, -147]}, "second": {"300 K": [-654, -456, -260, -77], "600 K": [-716, -517, -319, -121], "900 K": [-746, -548, -349, -150]}, "third": {"300 K": [-637, -439, -245, -76], "600 K": [-709, -511, -314, -125], "900 K": [-773, -575, -378, -200]}}, "conductivity_over_relaxation_time_1e18_per_ohm_m_s": {"300 K": [0.025, 0.25, 2.5, 22], "600 K": [0.022, 0.22, 2.2, 20], "900 K": [0.02, 0.2, 2.0, 18]}, "conductivity_over_relaxation_time_by_axis_1e18_per_ohm_m_s": {"best conducting": {"300 K": [0.062, 0.62, 6.1, 53], "600 K": [0.054, 0.54, 5.3, 48], "900 K": [0.048, 0.48, 4.8, 44]}, "second": {"300 K": [0.01, 0.1, 1.0, 9.2], "600 K": [0.0092, 0.092, 0.92, 8.3], "900 K": [0.0084, 0.084, 0.83, 7.6]}, "third": {"300 K": [0.0035, 0.035, 0.34, 2.8], "600 K": [0.0029, 0.029, 0.28, 2.5], "900 K": [0.0027, 0.027, 0.27, 2.6]}}, "fermi_level_above_the_conduction_band_bottom_eV": {"300 K": [-0.13, -0.07, -0.01, 0.09], "600 K": [-0.32, -0.2, -0.08, 0.08], "900 K": [-0.52, -0.34, -0.16, 0.06]}, "conductivity_mass_in_electron_masses": {"300 K": [1.1, 1.1, 1.1, 1.3], "600 K": [1.3, 1.3, 1.3, 1.4], "900 K": [1.4, 1.4, 1.4, 1.6]}, "seebeck_mass_in_electron_masses": {"300 K": [3.3, 3.3, 3.3, 2.7], "600 K": [2.7, 2.7, 2.7, 2.3], "900 K": [2.3, 2.3, 2.3, 2.0]}, "highest_power_factor_over_relaxation_time_1e10_W_per_m_K2_s": {"300 K": 20, "600 K": 34, "900 K": 43}, "doping_at_that_power_factor_per_cm3": {"300 K": 3e+20, "600 K": 5e+20, "900 K": 7e+20}, "seebeck_coefficient_at_that_power_factor_microvolt_per_K": {"300 K": -164, "600 K": -179, "900 K": -183}, "gap_of_these_bands_eV": 5.02}, "ground_state": {"method": "r²SCAN+rVV10", "program": "dft", "energy_above_hull_meV_per_atom": 45, "magnetic_order": "none"}, "notes_on_the_results": {"notes": ["The bands are r²SCAN's, corrected by a fit to HSE06's own levels at 40 k-points. Near the edges the fit misses a point that is left out of it by about 3 meV, on average.", "The bands have a gap of 5.02 eV, against a gap of 4.34 eV in r²SCAN with spin–orbit coupling.", "Within 0.3 eV of their bottom, the conduction bands have minima at the zone-boundary point k = (0.5, 0.5, −0.5) (2 valleys) and at the zone-boundary point k = (1, 0, −0.5) (one valley, 0.29 eV higher). Here k is in the reciprocal axes of the conventional cell. Valleys with a barrier of under 15 meV between them count as one."]}, "run_times": {"this_property": ["r²SCAN single point, 2 runs (11 atoms): 5 s (48 k-points) and 26 s (243 k-points) on 4 vCPUs (AMD EPYC).", "r²SCAN single point with band energies, 3 runs (11 atoms, 48 k-points): from 7 s (bands at 30 k-points) to 12 s (bands at 42 k-points) on 4 vCPUs, summing to 30 s.", "r²SCAN+SOC single point with band energies, 8 runs (11 atoms, 48 k-points): from 7 s (bands at 23 k-points) to 26 s (bands at 109 k-points) on 16 vCPUs (AMD EPYC), summing to 2.2 min.", "Gaussian-process model of a hybrid's correction to the bands, 3 runs: 1 to 2 s each on 4 vCPUs, summing to 5 s.", "HSE06+SOC single point with band energies, 2 runs (11 atoms, 3×3×3 k-mesh, light settings): 74 s (bands at 12 k-points) and 75 s (bands at 18 k-points) on 16 vCPUs (AMD EPYC).", "BoltzTraP2, band interpolation and Boltzmann transport (11 atoms, 6 bands, 469 irreducible k-points): 7 s on 4 vCPUs (AMD EPYC).", "BoltzTraP2, band interpolation and search for valleys (11 atoms, 6 bands, 469 irreducible k-points): 5 s on 4 vCPUs (AMD EPYC).", "Together these used 80 vCPU-minutes."]}}